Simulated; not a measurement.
{"step": "Zr(MeCp)* + H* → Zr* + MeCpH*", "abbreviations": {"MeCpH": "1-methylcyclopentadiene, C6H8", "MeCp": "methylcyclopentadienyl, C6H7"}, "face": "D0₂₃-ZrAl₃(110)", "about": "Part of a network of reactions for the thermal atomic layer deposition of ZrAl3 on itself. The slab was cut from the crystal at rev-vdW-DF2's lattice (a = 4.007, c = 17.296 Å), and is 8.6 Å thick, with its lowest 57% of atoms held and Al outermost. In rev-vdW-DF2 it had the lowest surface energy of 26 endings of 5 low-index faces that aren't polar, each in its smallest cell, at chemical potentials midway between those of the film's equilibria with its two neighbouring solids. In rev-vdW-DF2's tests of this slab with Cl, CO and an adatom, a finer k-mesh than the energies' moved an energy of adsorption by up to 0.03 eV (1.9%), a wider cell (where the site was the same) by 0.01 eV (0.7%), and more held layers by 0.05 eV (3.6%), where the percentages are of those energies' mean size. The film is taken to be this form of the crystal, though it may grow in another, or be amorphous.", "method": "Plane-wave PAW DFT in our DFT code. rev-vdW-DF2 made the structures and vibrations, from starts that learned potentials proposed, and r²SCAN+rVV10, optB88-vdW and RPBE are single points on those structures. optB88-vdW is close kin to rev-vdW-DF2, so their agreement shows little, and RPBE has no dispersion, so it binds large fragments too weakly. A star marks what is adsorbed. Each fragment is alone in its cell on a clean face, where a film that grows is crowded and rough. Energies are electronic, with no zero-point energy unless they say so. The slab is Al66Zr18, with its lowest 48 atoms held, in a cell of 1.47 nm² by 27.5 Å, with a dipole correction. Its k-mesh is 2×2 shifted for structures and 3×3 shifted for energies, which are extrapolated from a Gaussian smearing of 0.2 eV. Each energy had a search for lower electronic states. rev-vdW-DF2's also tested for a magnet, and the other methods have spin only where it found one. Wavenumbers are with the slab held still, so by the reduced mass the stretch of a bond to one of its atoms is too low, by up to about half where that atom is much the lighter. Reactants and products are each at their lowest found, and apart, from runs that aren't among those timed here. Atoms count as bonded within 1.22 times the sum of their covalent radii plus 0.1 Å, and hollows of different stacking aren't told apart.", "search": "The learned potential PET-MAD began 32 scans, and refined the lowest. Another learned potential climbed from 32 copies of the lowest tops. DFT tried 3 of the lowest paths, and a lower one may exist. Moves between sites and conformers are taken to be faster than the step. One calculator jumped between all these structures, which is the likely cause of any warning on its trajectory's energy.", "known_errors": ["Against 15 barriers of small molecules on Ru, Rh, Ir and NiAl, derived from measurements (three are those of functionals that match molecular beams, one of them RPBE), the mean absolute error was 0.41 eV (46% of the mean size) in rev-vdW-DF2, 0.50 (55%) in r²SCAN+rVV10, 0.35 (39%) in optB88-vdW and 0.16 (18%) in RPBE. On average rev-vdW-DF2 put the 7 from the gas 0.56 eV (77%) too low, the 5 splittings on the surface 0.29 eV (31%) too low and the 3 recombinations 0.28 eV (22%) too high. In rev-vdW-DF2, 29 differences between them of over 0.2 eV (0.87 on average) were 58% off, and 86% had the right sign. So rev-vdW-DF2 missed our pass mark (0.2 eV and 25%, with differences under 50% off and 85% right in sign). RPBE met it. Trends between faces are barely tested. No measured case had a halogen, a precursor or a large ligand, or was on Mo or a silicide.", "In all 26 whole reactions that were checked against tabulated enthalpies (of metal halides, carbonyls and RuO₄), all four methods put the way from the gaseous precursor to the film too far uphill, by a mean 1.6 to 1.9 eV a molecule (47% to 57% of the mean size). Their spread doesn't show this error, and how it's shared among the steps is unknown.", "A random 162 steps were searched again on PET-MAD alone, about three times as hard and from another seed. In rev-vdW-DF2 its top was over 0.1 eV lower (about 14% of a typical barrier) in 24, and that much higher in 11. Only 10 of the lower ones were converged saddles that lead to the products, and those were at most 0.5 eV lower.", "As a test of the program alone, VASP made r²SCAN+rVV10 single points on the same structures for 1099 steps of smaller fragments without spin. Its barriers differed from our DFT code's by a mean 0.004 eV (0.6% of their mean size), and by at most 0.03."], "outcome": "On the lowest proposed path DFT couldn't converge this step's saddle, so the barrier is only an estimate, which may be too high or too low. The top is no stationary point: DFT relaxed it with its reacting coordinates held where PET-MAD's path was highest, and with springs on any other bond within the adsorbate that was about to part. ", "reaction_energy_eV": {"rev-vdW-DF2": 2.26, "r²SCAN+rVV10": 2.43, "optB88-vdW": 2.23, "RPBE": 2.33, "range": "0.20 eV, 9% of their mean size (0.20 eV without RPBE)", "signs": "agree"}, "in_rev-vdW-DF2": {"apart": {"Zr(MeCp)*": "Zr to 5 Al", "H*": "H to 2 Al", "Zr*": "Zr to 5 Al and 2 Zr", "MeCpH*": "C to 1 Al (×2)"}, "at_the_top": {"bonds_to_the_slab_Å": {"Zr1–Al(s)": [2.69, 2.76, 2.78, 2.92, 2.94], "Zr1–Zr(s)": [3.82]}, "own_bonds_Å": {"C2–C6": 1.5, "C6–C7": 1.36, "C7–C9": 1.46, "C9–C11": 1.36, "C6–C13": 1.51, "C11–C13": 1.5}, "bader_charge_e": 0.52, "bader_charges_e": {"Zr1": 0.64, "C2": -0.02, "C6": -0.04, "C7": -0.04, "C9": -0.07, "C11": -0.09, "C13": 0.0}, "work_function_eV": {"clean": 4.21, "with_it": 3.43}, "d_band_centre_of_the_bonded_atoms_when_clean_eV": 1.24, "largest_move_of_a_slab_atom_Å": 0.41, "wavenumbers_cm-1": "26 39 66 81 110 114 137 144 175 183 247 307 337 512 602 680 796 810 859 867 907 934 972 991 1021 1084 1091 1151 1222 1272 1303 1330 1347 1391 1435 1488 1578 2783 2843 2920 2931 2947 3095 3105 3125"}}, "notes": ["Another path has a saddle in rev-vdW-DF2, at +0.76 eV from this top."], "notes_on_the_results": {"doubts": ["The minimum just before the top, with the reactants side by side, lies 0.26 eV below them apart, so the barrier from there is that much higher."]}, "run_times": ["a search for a fragment's poses with the learned potential PET-MAD (98 atoms): 733 s on 16 vCPUs (AMD EPYC).", "a search for a step's saddles with the learned potential PET-MAD (99 atoms): 3,078 s on 16 vCPUs (AMD EPYC).", "rev-vdW-DF2 search for a saddle and its ends in our DFT code, with the learned potential PET-MAD choosing the steps, 2 runs (99 atoms): 483 to 6,377 s each on 16 vCPUs (AMD EPYC, Intel Xeon).", "rev-vdW-DF2 relaxation of a slab in our DFT code (84 atoms): 34 s on 16 vCPUs (Intel Xeon).", "rev-vdW-DF2 single point on a slab in our DFT code, with a search for lower electronic states, 3 runs (84 to 99 atoms): 20 to 343 s each on 16 vCPUs (AMD EPYC, Intel Xeon).", "r²SCAN+rVV10 single point on a slab in our DFT code, with a search for lower electronic states, 2 runs (84 to 99 atoms): 112 to 134 s each on 16 vCPUs (AMD EPYC).", "optB88-vdW single point on a slab in our DFT code, with a search for lower electronic states, 2 runs (84 to 99 atoms): 60 to 71 s each on 16 vCPUs (AMD EPYC, Intel Xeon).", "RPBE single point on a slab in our DFT code, with a search for lower electronic states, 2 runs (84 to 99 atoms): 30 to 32 s each on 16 vCPUs (AMD EPYC).", "searches for saddles and their ends with a learned potential, and not DFT (99 atoms): 8 s on one shared H100.", "rev-vdW-DF2 force constants of an adsorbate by finite differences in our DFT code, 3 runs (99 atoms): 376 to 617 s each on 16 vCPUs (AMD EPYC, Intel Xeon)."]}